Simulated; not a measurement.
{"formula": "RbAlSiO4", "space_group": "Pna2_1", "property": "infrared spectrum", "method": {"name": "r²SCAN, from the harmonic vibrations at Γ and the Born charges", "program": "dft", "known_error": "In our tests of r²SCAN on 200 measured infrared and Raman lines of 41 crystals, half of the frequencies were within 1.6% and nine in ten within 7%, soft ones worst, but no intensity was compared with a measurement."}, "notes": ["By symmetry, the optical modes are 21A2, seen in Raman spectra alone; and 20A1 + 20B1 + 20B2, seen in both Raman and infrared spectra.", "Only a few kinds of bond are examined in naming a mode's motion, so it may also stretch others.", "The lines are at their harmonic, transverse frequencies. Stability away from Γ wasn't calculated. Intensities are areas, averaged over directions and for a mole of the formula as it's written. A relative one has the largest as 100, and is null where symmetry forbids the line. Brackets give the direction of the field that is absorbed. Only the main shares of the kinetic energy are given.", "The remaining notes are on the crystal's structure and ground state.", "The gap in r²SCAN is typically 20 to 30% too narrow, by our tests."], "values": {"infrared_active_lines": 60, "strongest_line_cm-1": 944, "its_intensity_km_per_mol": 885, "total_intensity_km_per_mol": 4220, "highest_polar_longitudinal_frequency_cm-1": 1170, "lines": [{"frequency_cm-1": 29, "symmetry": "A2", "relative_intensity": null, "raman_active": true, "kinetic_energy": "O 59%, Rb 37%"}, {"frequency_cm-1": 49, "symmetry": "B1 (∥ a)", "relative_intensity": 0, "raman_active": true, "kinetic_energy": "Rb 99%"}, {"frequency_cm-1": 50, "symmetry": "A1 (∥ c)", "relative_intensity": 0, "raman_active": true, "kinetic_energy": "O 60%"}, {"frequency_cm-1": 51, "symmetry": "B2 (∥ b)", "relative_intensity": 1, "raman_active": true, "kinetic_energy": "Rb 84%"}, {"frequency_cm-1": 54, "symmetry": "A1 (∥ c)", "relative_intensity": 0, "raman_active": true, "kinetic_energy": "Rb 77%, O 15%"}, {"frequency_cm-1": 66, "symmetry": "A2", "relative_intensity": null, "raman_active": true, "kinetic_energy": "Rb 66%, O 31%"}, {"frequency_cm-1": 72, "symmetry": "A1 (∥ c)", "relative_intensity": 0, "raman_active": true, "kinetic_energy": "Rb 100%"}, {"frequency_cm-1": 74, "symmetry": "B1 (∥ a)", "relative_intensity": 3, "raman_active": true, "kinetic_energy": "Rb 42%, O 40%"}, {"frequency_cm-1": 77, "symmetry": "B1 (∥ a)", "relative_intensity": 0, "raman_active": true, "kinetic_energy": "Rb 96%"}, {"frequency_cm-1": 78, "symmetry": "A2", "relative_intensity": null, "raman_active": true, "kinetic_energy": "Rb 49%, O 36%"}, {"frequency_cm-1": 82, "symmetry": "A2", "relative_intensity": null, "raman_active": true, "kinetic_energy": "Rb 89%"}, {"frequency_cm-1": 84, "symmetry": "B2 (∥ b)", "relative_intensity": 0, "raman_active": true, "kinetic_energy": "Rb 62%, O 25%"}, {"frequency_cm-1": 89, "symmetry": "B2 (∥ b)", "relative_intensity": 2, "raman_active": true, "kinetic_energy": "Rb 67%, O 24%"}, {"frequency_cm-1": 93, "symmetry": "A2", "relative_intensity": null, "raman_active": true, "kinetic_energy": "Rb 58%, O 27%"}, {"frequency_cm-1": 95, "symmetry": "A1 (∥ c)", "relative_intensity": 4, "raman_active": true, "kinetic_energy": "Rb 68%, O 19%"}, {"frequency_cm-1": 103, "symmetry": "B2 (∥ b)", "relative_intensity": 0, "raman_active": true, "kinetic_energy": "O 60%, Rb 24%"}, {"frequency_cm-1": 111, "symmetry": "B2 (∥ b)", "relative_intensity": 0, "raman_active": true, "kinetic_energy": "O 68%"}, {"frequency_cm-1": 128, "symmetry": "B1 (∥ a)", "relative_intensity": 1, "raman_active": true, "kinetic_energy": "O 60%, Rb 18%"}, {"frequency_cm-1": 147, "symmetry": "B1 (∥ a)", "relative_intensity": 0, "raman_active": true, "kinetic_energy": "O 88%"}, {"frequency_cm-1": 166, "symmetry": "B2 (∥ b)", "relative_intensity": 0, "raman_active": true, "kinetic_energy": "O 78%"}, {"frequency_cm-1": 167, "symmetry": "B2 (∥ b)", "relative_intensity": 0, "raman_active": true, "kinetic_energy": "O 64%, Al 18%"}, {"frequency_cm-1": 176, "symmetry": "A1 (∥ c)", "relative_intensity": 0, "raman_active": true, "kinetic_energy": "O 94%"}, {"frequency_cm-1": 192, "symmetry": "A1 (∥ c)", "relative_intensity": 0, "raman_active": true, "kinetic_energy": "O 56%, Si 23%, Al 21%"}, {"frequency_cm-1": 201, "symmetry": "A2", "relative_intensity": null, "raman_active": true, "kinetic_energy": "O 92%"}, {"frequency_cm-1": 214, "symmetry": "B1 (∥ a)", "relative_intensity": 0, "raman_active": true, "kinetic_energy": "O 81%"}, {"frequency_cm-1": 217, "symmetry": "B2 (∥ b)", "relative_intensity": 0, "raman_active": true, "kinetic_energy": "O 95%"}, {"frequency_cm-1": 226, "symmetry": "A1 (∥ c)", "relative_intensity": 3, "raman_active": true, "kinetic_energy": "O 94%"}, {"frequency_cm-1": 249, "symmetry": "A2", "relative_intensity": null, "raman_active": true, "kinetic_energy": "O 70%, Si 24%"}, {"frequency_cm-1": 265, "symmetry": "B1 (∥ a)", "relative_intensity": 0, "raman_active": true, "kinetic_energy": "O 85%"}, {"frequency_cm-1": 265, "symmetry": "A1 (∥ c)", "relative_intensity": 0, "raman_active": true, "kinetic_energy": "O 92%"}, {"frequency_cm-1": 281, "symmetry": "A2", "relative_intensity": null, "raman_active": true, "kinetic_energy": "O 79%"}, {"frequency_cm-1": 293, "symmetry": "B1 (∥ a)", "relative_intensity": 0, "raman_active": true, "kinetic_energy": "O 69%, Al 17%"}, {"frequency_cm-1": 303, "symmetry": "A2", "relative_intensity": null, "raman_active": true, "kinetic_energy": "O 62%, Si 19%, Al 19%"}, {"frequency_cm-1": 326, "symmetry": "B1 (∥ a)", "relative_intensity": 0, "raman_active": true, "kinetic_energy": "O 83%"}, {"frequency_cm-1": 336, "symmetry": "A2", "relative_intensity": null, "raman_active": true, "kinetic_energy": "O 74%, Al 25%"}, {"frequency_cm-1": 340, "symmetry": "A1 (∥ c)", "relative_intensity": 0, "raman_active": true, "kinetic_energy": "O 86%"}, {"frequency_cm-1": 358, "symmetry": "A2", "relative_intensity": null, "raman_active": true, "kinetic_energy": "O 58%, Al 38%"}, {"frequency_cm-1": 363, "symmetry": "B2 (∥ b)", "relative_intensity": 0, "raman_active": true, "kinetic_energy": "O 93%"}, {"frequency_cm-1": 369, "symmetry": "B1 (∥ a)", "relative_intensity": 7, "raman_active": true, "kinetic_energy": "O 73%, Al 22%"}, {"frequency_cm-1": 379, "symmetry": "A1 (∥ c)", "relative_intensity": 2, "raman_active": true, "kinetic_energy": "O 62%, Al 25%"}, {"frequency_cm-1": 383, "symmetry": "A1 (∥ c)", "relative_intensity": 6, "raman_active": true, "kinetic_energy": "O 72%, Al 25%"}, {"frequency_cm-1": 385, "symmetry": "A2", "relative_intensity": null, "raman_active": true, "kinetic_energy": "O 78%, Si 22%"}, {"frequency_cm-1": 386, "symmetry": "B1 (∥ a)", "relative_intensity": 5, "raman_active": true, "kinetic_energy": "O 53%, Al 35%"}, {"frequency_cm-1": 396, "symmetry": "B2 (∥ b)", "relative_intensity": 12, "raman_active": true, "kinetic_energy": "O 74%, Al 23%"}, {"frequency_cm-1": 434, "symmetry": "A2", "relative_intensity": null, "raman_active": true, "kinetic_energy": "O 83%"}, {"frequency_cm-1": 435, "symmetry": "B2 (∥ b)", "relative_intensity": 13, "raman_active": true, "kinetic_energy": "O 65%, Al 21%"}, {"frequency_cm-1": 445, "symmetry": "A1 (∥ c)", "relative_intensity": 7, "raman_active": true, "kinetic_energy": "O 64%, Al 21%, Si 15%"}, {"frequency_cm-1": 447, "symmetry": "B1 (∥ a)", "relative_intensity": 0, "raman_active": true, "kinetic_energy": "O 89%"}, {"frequency_cm-1": 450, "symmetry": "A2", "relative_intensity": null, "raman_active": true, "kinetic_energy": "O 42%, Al 42%, Si 16%"}, {"frequency_cm-1": 450, "symmetry": "A1 (∥ c)", "relative_intensity": 19, "raman_active": true, "kinetic_energy": "O 69%, Si 17%"}, {"frequency_cm-1": 471, "symmetry": "B2 (∥ b)", "relative_intensity": 12, "raman_active": true, "kinetic_energy": "O 76%"}, {"frequency_cm-1": 540, "symmetry": "B2 (∥ b)", "relative_intensity": 1, "raman_active": true, "kinetic_energy": "O 49%, Al 46%"}, {"frequency_cm-1": 549, "symmetry": "B1 (∥ a)", "relative_intensity": 7, "raman_active": true, "kinetic_energy": "Al 56%, O 30%"}, {"frequency_cm-1": 600, "symmetry": "B2 (∥ b)", "relative_intensity": 0, "raman_active": true, "kinetic_energy": "Si 50%, O 32%, Al 18%"}, {"frequency_cm-1": 609, "symmetry": "B1 (∥ a)", "relative_intensity": 30, "raman_active": true, "kinetic_energy": "O 62%, Si 31%"}, {"frequency_cm-1": 620, "symmetry": "A2", "relative_intensity": null, "raman_active": true, "kinetic_energy": "O 39%, Si 31%, Al 29%"}, {"frequency_cm-1": 675, "symmetry": "A1 (∥ c)", "relative_intensity": 2, "raman_active": true, "kinetic_energy": "Al 45%, Si 35%, O 20%"}, {"frequency_cm-1": 677, "symmetry": "B1 (∥ a)", "relative_intensity": 0, "raman_active": true, "kinetic_energy": "Al 40%, Si 38%, O 22%"}, {"frequency_cm-1": 680, "symmetry": "B2 (∥ b)", "relative_intensity": 6, "raman_active": true, "kinetic_energy": "Al 42%, Si 31%, O 27%"}, {"frequency_cm-1": 685, "symmetry": "A1 (∥ c)", "relative_intensity": 10, "raman_active": true, "kinetic_energy": "Al 45%, Si 30%, O 25%"}, {"frequency_cm-1": 690, "symmetry": "B2 (∥ b)", "relative_intensity": 3, "raman_active": true, "kinetic_energy": "Al 44%, Si 29%, O 27%"}, {"frequency_cm-1": 698, "symmetry": "A2", "relative_intensity": null, "raman_active": true, "kinetic_energy": "Al 45%, O 30%, Si 24%"}, {"frequency_cm-1": 707, "symmetry": "B1 (∥ a)", "relative_intensity": 0, "raman_active": true, "kinetic_energy": "Al 44%, O 34%, Si 22%"}, {"frequency_cm-1": 731, "symmetry": "A1 (∥ c)", "relative_intensity": 0, "raman_active": true, "kinetic_energy": "Al 38%, O 31%, Si 31%"}, {"frequency_cm-1": 758, "symmetry": "A2", "relative_intensity": null, "raman_active": true, "kinetic_energy": "Al 38%, O 35%, Si 27%"}, {"frequency_cm-1": 944, "symmetry": "A1 (∥ c)", "relative_intensity": 100, "raman_active": true, "kinetic_energy": "O 67%, Si 30%", "motion": "stretches Si–O"}, {"frequency_cm-1": 944, "symmetry": "B2 (∥ b)", "relative_intensity": 4, "raman_active": true, "kinetic_energy": "O 67%, Si 31%", "motion": "stretches Si–O"}, {"frequency_cm-1": 944, "symmetry": "A2", "relative_intensity": null, "raman_active": true, "kinetic_energy": "O 66%, Si 32%", "motion": "stretches Si–O"}, {"frequency_cm-1": 945, "symmetry": "B1 (∥ a)", "relative_intensity": 0, "raman_active": true, "kinetic_energy": "O 66%, Si 32%", "motion": "stretches Si–O"}, {"frequency_cm-1": 954, "symmetry": "A1 (∥ c)", "relative_intensity": 5, "raman_active": true, "kinetic_energy": "O 82%, Si 16%", "motion": "stretches Si–O"}, {"frequency_cm-1": 965, "symmetry": "B2 (∥ b)", "relative_intensity": 58, "raman_active": true, "kinetic_energy": "O 76%, Si 20%", "motion": "stretches Si–O"}, {"frequency_cm-1": 983, "symmetry": "A2", "relative_intensity": null, "raman_active": true, "kinetic_energy": "O 77%, Si 18%", "motion": "stretches Si–O"}, {"frequency_cm-1": 1005, "symmetry": "B1 (∥ a)", "relative_intensity": 20, "raman_active": true, "kinetic_energy": "O 80%", "motion": "stretches Si–O"}, {"frequency_cm-1": 1015, "symmetry": "A1 (∥ c)", "relative_intensity": 1, "raman_active": true, "kinetic_energy": "O 77%, Si 20%", "motion": "stretches Si–O"}, {"frequency_cm-1": 1031, "symmetry": "B2 (∥ b)", "relative_intensity": 46, "raman_active": true, "kinetic_energy": "O 83%", "motion": "stretches Si–O"}, {"frequency_cm-1": 1032, "symmetry": "B1 (∥ a)", "relative_intensity": 42, "raman_active": true, "kinetic_energy": "O 72%, Si 24%", "motion": "stretches Si–O"}, {"frequency_cm-1": 1062, "symmetry": "A1 (∥ c)", "relative_intensity": 0, "raman_active": true, "kinetic_energy": "O 83%", "motion": "stretches Si–O"}, {"frequency_cm-1": 1067, "symmetry": "A2", "relative_intensity": null, "raman_active": true, "kinetic_energy": "O 82%", "motion": "stretches Si–O"}, {"frequency_cm-1": 1103, "symmetry": "A2", "relative_intensity": null, "raman_active": true, "kinetic_energy": "O 72%, Si 27%", "motion": "stretches Si–O"}, {"frequency_cm-1": 1120, "symmetry": "B1 (∥ a)", "relative_intensity": 37, "raman_active": true, "kinetic_energy": "O 78%, Si 19%", "motion": "stretches Si–O"}, {"frequency_cm-1": 1131, "symmetry": "B2 (∥ b)", "relative_intensity": 0, "raman_active": true, "kinetic_energy": "O 76%, Si 19%", "motion": "stretches Si–O"}]}, "structure": {"cell": {"a": 8.756, "b": 9.209, "c": 5.324}, "sites": [["Rb", "4a", 0.0011, 0.2065, 0], ["Al", "4a", 0.1875, 0.5832, 0.0196], ["Si", "4a", 0.1934, 0.416, 0.52], ["O", "4a", 0.0097, 0.415, 0.5184], ["O", "4a", 0.2423, 0.9595, 0.743], ["O", "4a", 0.2429, 0.0337, 0.2237], ["O", "4a", 0.2476, 0.7564, 0.1024]], "relaxed_in": "r²SCAN", "starting_structure": "a calculated one from the Materials Project"}, "ground_state": {"method": "r²SCAN", "program": "dft", "energy_above_hull_meV_per_atom": 0, "magnetic_order": "none"}, "notes_on_the_results": {"notes": ["The Born charges, as means over directions and each element's atoms, are 1.23 for Rb, 2.64 for Al, 3.02 for Si and −1.73 for O. A line's dipole needn't follow from the mean Born charges, since their principal values run from −2.75 to −1.17 for O."]}, "run_times": {"this_property": ["r²SCAN DFPT Γ-point phonons, permittivity and Born charges with their ground state (28 atoms, 24 k-points, further k-points of its own for the field's response): 70 s on 16 vCPUs (AMD EPYC)."]}}